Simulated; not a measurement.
{"material": "amorphous Hf₅₃Y₃₃Zr₁₄ oxide", "family": "amorphous high-κ oxides", "design": {"base": "Hf", "second": "Zr", "second_percent": 14, "third": "Y", "third_percent": 33, "fourth": null, "fourth_percent": 0, "nitrogen": 0}, "nominal_atomic_percent": {"Hf": 18.69, "O": 64.73, "Y": 11.64, "Zr": 4.94}, "method": "One cell of this glass, which learned potentials quenched from the melt and DFT then relaxed. One cell's values scatter about the glass's. Springs kept the hot anions from pairing. So fast a quench leaves more disorder than a real glass has, and the composition may really crystallise or unmix. VASP then calculated the cells in r²SCAN+rVV10 at one k-point, without spin. A cell counts as relaxed if no force is over 0.15 eV/Å. A learned potential proposes how the ions follow a strain or a field, and directions in which it slides are pinned. That can leave one cell's modulus a fifth too high. The moduli are Voigt's averages, an upper bound. Neighbours are counted within 1.32 times the cation's usual distance to its three nearest anions, and their means are over the cations. The mean bond length averages each kind of bond's median. The formation energy is from the elements' crystals and molecules, whose runs had their own cutoff and k-meshes, with no correction. The electrons' responses are plain r²SCAN's. The spectrum is of independent electrons on a finer mesh, with the empty bands raised by HSE06's shift. Tauc's line is fitted where α is 30,000 to 200,000 per cm, and no gap is given where it ends well below the cells' lowest transitions. The index is at 633 nm, from ε∞ in a finite field, with that spectrum's dispersion.", "check_against_measurements": {"summary": "Against measurements on dense films and bulk glasses of oxides and oxynitrides, this method's mean error, and its root-mean-square error in a change, were: density 1% low and 5% (45 cases); Young's modulus 18% low and 21% (29 cases); index 1% high and 3% (34 cases); dielectric constant κ 3% low and 37% (76 cases); Tauc gap 13% low and 23% (31 cases, and 1 with no value). Over amorphous materials of all sorts, they were 1% high and 2% for 50 bond lengths, and 1% high and 13% for 53 coordination numbers. No formation energy or thermal conductivity was compared.", "properties": {"density": {"bar": "met", "least_change_taken_as_resolved": "12%"}, "Young's modulus": {"bar": "missed, with an error in a change of 21% (23% among films), against a bar of 11% and 64% for predicting no change", "least_change_taken_as_resolved": "26%"}, "refractive index": {"bar": "missed, with an error in a change of 4.1% among films, against a bar of 3.5% and 19% for predicting no change", "least_change_taken_as_resolved": "7%"}, "dielectric constant κ": {"bar": "missed, with an error in a change of 37% (45% among films), against a bar of 15% and 90% for predicting no change", "least_change_taken_as_resolved": "57%"}, "Tauc gap": {"bar": "missed, with an error in a change of 23%, against a bar of 9% and 39% for predicting no change", "least_change_taken_as_resolved": "26%"}, "mean bond length": {"bar": "missed, with an error in a change of 2.7% among films, against a bar of 2% and 22% for predicting no change", "least_change_taken_as_resolved": "4%"}, "mean coordination number": {"bar": "missed, with an error in a change of 13% (15% among films), against a bar of 10% and 69% for predicting no change", "least_change_taken_as_resolved": "17%"}}}, "atoms_in_the_cell": {"Hf": 19, "O": 66, "Y": 12, "Zr": 5}, "density_g_per_cm3": 7.017, "youngs_modulus_gpa": 125.394, "mean_coordination": 6.222, "mean_bond_length_angstrom": 2.17, "formation_energy_ev_per_atom": -3.752, "bulk_modulus_gpa": 104.91, "shear_modulus_gpa": 48.199, "failures": [], "structure_from_the_learned_potential": {"cubic_cell_side_angstrom": 11.25, "positions_angstrom": {"Hf": [[9.033, 6.607, 9.77], [9.942, 6.219, 3.466], [1.226, 4.578, 5.741], [10.539, 10.099, 4.52], [8.486, 1.005, 2.105], [3.444, 10.382, 9.455], [8.017, 0.489, 9.447], [2.607, 9.981, 5.626], [8.262, 8.958, 7.522], [10.828, 7.342, 6.493], [8.156, 1.726, 5.711], [4.931, 4.33, 6.107], [11.18, 5.152, 0.701], [7.168, 6.931, 1.366], [2.035, 4.612, 8.943], [5.0, 0.81, 3.726], [6.248, 8.63, 10.091], [7.506, 3.855, 11.105], [4.82, 2.382, 8.991]], "O": [[4.003, 0.619, 8.366], [10.679, 6.977, 10.87], [9.015, 5.148, 8.302], [7.437, 7.523, 8.66], [10.021, 9.453, 6.414], [0.352, 9.883, 0.619], [10.476, 5.481, 5.501], [3.881, 5.346, 7.632], [9.516, 3.05, 6.683], [8.567, 2.359, 10.019], [8.435, 2.211, 3.703], [10.749, 7.936, 4.364], [0.458, 2.928, 4.774], [6.444, 0.824, 5.135], [8.146, 5.611, 4.21], [6.318, 7.817, 3.057], [10.717, 1.138, 8.32], [3.699, 9.516, 7.307], [6.796, 9.186, 6.159], [1.001, 3.35, 7.495], [2.665, 0.207, 10.94], [8.664, 7.187, 6.249], [3.1, 3.94, 5.313], [1.443, 4.028, 1.713], [2.571, 8.868, 1.531], [4.106, 10.859, 2.233], [1.788, 9.174, 9.291], [0.531, 4.22, 10.178], [9.257, 10.15, 9.071], [1.152, 11.216, 6.505], [3.583, 8.704, 4.313], [6.745, 10.056, 8.729], [7.137, 3.527, 5.621], [5.142, 2.643, 7.099], [6.13, 1.199, 9.98], [0.463, 6.763, 1.859], [3.573, 6.693, 2.456], [4.83, 2.693, 3.18], [9.45, 10.462, 2.88], [7.683, 0.827, 7.468], [5.283, 5.229, 4.314], [4.739, 7.744, 9.154], [1.142, 5.983, 7.288], [10.163, 7.791, 8.348], [4.943, 10.067, 10.689], [2.272, 6.392, 9.831], [6.604, 0.191, 2.623], [1.608, 5.755, 4.204], [9.354, 4.76, 10.957], [8.969, 7.419, 2.183], [3.269, 3.327, 9.688], [8.047, 11.064, 0.303], [5.549, 7.938, 0.677], [9.958, 0.663, 5.325], [6.085, 3.847, 9.688], [1.669, 1.253, 2.566], [6.457, 5.676, 6.753], [8.08, 8.176, 11.089], [7.168, 2.397, 1.237], [1.326, 8.456, 6.431], [10.211, 4.543, 2.398], [7.152, 5.969, 10.604], [6.896, 4.984, 1.586], [1.18, 10.021, 3.928], [3.919, 0.171, 5.284], [10.256, 1.761, 1.558]], "Y": [[2.813, 7.501, 7.931], [5.805, 5.853, 8.817], [6.866, 3.772, 3.339], [5.7, 0.441, 0.689], [6.661, 7.233, 5.093], [9.548, 9.347, 0.936], [10.169, 3.298, 8.975], [5.609, 11.015, 6.877], [1.37, 7.943, 11.158], [11.245, 10.165, 8.243], [1.66, 7.751, 3.403], [3.357, 4.669, 3.172]], "Zr": [[2.0, 10.894, 1.468], [8.52, 4.94, 6.31], [4.464, 8.452, 2.395], [0.319, 2.68, 2.695], [0.114, 1.679, 6.494]]}}, "structure_relaxed_by_dft": {"cubic_cell_side_angstrom": 11.221, "positions_angstrom": {"Hf": [[9.019, 6.577, 9.729], [10.023, 6.161, 3.487], [1.201, 4.588, 5.7], [10.614, 10.115, 4.572], [8.396, 0.94, 2.054], [3.622, 10.204, 9.573], [7.929, 0.474, 9.518], [2.617, 9.931, 5.543], [8.226, 8.953, 7.514], [10.77, 7.335, 6.487], [8.078, 1.699, 5.725], [4.951, 4.34, 6.089], [11.156, 5.128, 0.661], [7.181, 6.854, 1.391], [2.067, 4.608, 8.877], [4.974, 0.763, 3.768], [6.312, 8.692, 10.215], [7.48, 3.819, 11.0], [4.828, 2.384, 8.911]], "O": [[4.07, 0.524, 8.503], [10.668, 6.93, 10.801], [9.061, 5.149, 8.261], [7.39, 7.55, 8.703], [9.961, 9.413, 6.382], [0.376, 9.845, 0.625], [10.43, 5.466, 5.53], [3.882, 5.399, 7.62], [9.488, 3.021, 6.657], [8.546, 2.357, 9.929], [8.34, 2.134, 3.697], [10.753, 7.933, 4.374], [0.448, 2.936, 4.733], [6.44, 0.694, 5.104], [8.167, 5.557, 4.221], [6.338, 7.817, 3.029], [10.876, 1.147, 8.286], [3.684, 9.504, 7.228], [6.738, 9.147, 6.17], [1.032, 3.376, 7.437], [2.904, 0.142, 11.101], [8.625, 7.169, 6.263], [3.092, 4.061, 5.262], [1.441, 4.014, 1.647], [2.612, 8.775, 1.46], [3.992, 10.732, 2.421], [1.836, 9.219, 9.299], [0.567, 4.225, 10.115], [9.215, 10.206, 8.91], [0.964, 11.111, 6.159], [3.605, 8.627, 4.319], [6.675, 10.073, 8.763], [7.054, 3.503, 5.638], [4.973, 2.576, 6.982], [6.085, 1.303, 10.086], [0.445, 6.768, 1.807], [3.588, 6.66, 2.501], [4.795, 2.584, 2.999], [9.458, 10.445, 2.954], [7.538, 0.91, 7.514], [5.304, 5.152, 4.267], [4.65, 8.028, 9.239], [1.161, 6.009, 7.23], [10.116, 7.812, 8.346], [5.121, 10.116, 10.954], [2.304, 6.387, 9.775], [6.468, 0.163, 2.474], [1.386, 5.674, 4.05], [9.344, 4.707, 10.904], [8.978, 7.327, 2.232], [3.304, 3.323, 9.668], [8.258, 10.986, 0.275], [5.51, 7.733, 0.656], [9.842, 0.663, 5.344], [6.093, 3.895, 9.503], [1.665, 1.286, 2.566], [6.428, 5.692, 6.771], [8.096, 8.132, 11.135], [7.15, 2.389, 1.203], [1.282, 8.504, 6.455], [10.19, 4.508, 2.365], [7.167, 5.924, 10.566], [6.883, 4.92, 1.54], [1.242, 9.948, 3.747], [3.844, 0.234, 5.329], [10.181, 1.749, 1.552]], "Y": [[2.785, 7.543, 7.891], [5.728, 5.966, 8.845], [6.868, 3.736, 3.301], [5.253, 0.786, 0.778], [6.673, 7.225, 5.06], [9.582, 9.26, 1.062], [10.192, 3.266, 8.938], [5.549, 10.958, 6.886], [1.369, 7.916, 11.095], [0.027, 10.156, 8.174], [1.702, 7.689, 3.338], [3.328, 4.626, 3.097]], "Zr": [[1.956, 10.809, 1.583], [8.474, 4.917, 6.301], [4.496, 8.465, 2.335], [0.274, 2.683, 2.653], [0.073, 1.698, 6.404]]}}, "run_times": ["melt and quench on the learned potential PET-MAD-S 1.6 (with VASP's single points, to correct its pressure), 6 runs (102 atoms): 5,799 to 9,029 s each on 4 vCPUs (AMD EPYC, Intel Xeon).", "r²SCAN+rVV10 relaxation in VASP, 6 runs (102 atoms): 537 to 3,599 s each on 16 vCPUs (AMD EPYC).", "r²SCAN response to a field in VASP, 4 runs (102 atoms): 1,425 to 3,639 s each on 16 vCPUs (AMD EPYC, Intel Xeon).", "r²SCAN+rVV10 force constants in VASP, 4 runs (102 atoms): 783 to 1,327 s each on 16 vCPUs (AMD EPYC).", "r²SCAN+rVV10 elastic constants in VASP, 6 runs (102 atoms): 999 to 1,491 s each on 16 vCPUs (AMD EPYC, Intel Xeon).", "HSE06 levels in VASP, 4 runs (102 atoms): 230 to 471 s each on 16 vCPUs (AMD EPYC, Intel Xeon).", "r²SCAN optical spectrum in VASP, 4 runs (102 atoms): 674 to 2,256 s each on 16 vCPUs (AMD EPYC, Intel Xeon)."]}